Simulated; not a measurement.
{"subject": "A step of wet etching: the Sn–O bond of Sn(CH₃)₂(OH)–OSn(OH)₂CH₃, attacked in water by H₂O₂, keeping its O–O bond, with 3 further water molecules", "context": "The cluster is a free molecule that stands for one site of a tin-oxo resist, with no lattice to hold it. A metal starts with at most four neighbours here, fewer than it has in many solids, and so may react far more easily than its film. Its levels include its uptake of water, which is taken to be fast, so they aren't like for like with a nonmetal's. It can take up only the case's own few waters, which it shares with any second metal, so it may still have too few. The etchant is met in peroxide baths. Clusters and etchants are crossed systematically, so this needn't be a workable etch, and one step's rate isn't a film's etch rate.", "cluster_smiles": "[CH3][Sn]([OH])([OH])[O:2][Sn:1]([CH3])([CH3])[OH]", "etchant_smiles": "[OH:3]O", "numbered_atoms": "1 is the centre, 2 leaves it, and 3 or an atom like it attacks. Protons on N, O, S and halogens are free to move, so the names are of the starting forms.", "total_charge": 0, "method": {"search": "A learned potential (OrbMol-v2), with a correction for the solvent that we fitted to DFT, searched at random for the complexes, intermediates and saddles, with protons passing directly or by way of the other molecules. It kept only paths on which the named etchant breaks the named bond, though a water may bind the centre too, and which leave the cluster's other bonds whole. So an attack by another of the molecules, on another bond or on a capping group may be faster. It also left out structures with a further bridge to a metal, which can be much lower. Most of that search ran on a quicker network that we taught to copy the potential, which then refined the lowest. A second search tried more of the waters on each metal, and other ways of sharing them and their protons, at the minima and saddles of the likelier paths, and a third did so again at those that then seemed to decide the barrier. DFT converged those that seemed clearly lower, and ωB97M-V chose among them. B3LYP-D4 binds each of a metal's ligands about 10 kJ/mol more weakly than ωB97M-V. That, and its liking for H₃O⁺, were then allowed for in choosing those forms, the paths and the side wells. All structures are closed shells, so no path by way of radicals, or of the solid's own electrons and holes, was searched.", "structures_and_vibrations": "B3LYP-D4 in PySCF, in a C-PCM continuum of water with SMD's radii (but at least 2 Å for metals), then converged the lowest candidates, followed each saddle downhill to both its ends by relaxations in short steps, and gave the vibrations, by differences of its forces. Its basis is def2-SVP on H to F, and def2-TZVP on heavier atoms without the main groups' f functions, with diffuse functions on N, chalcogens and halogens. Every structure, vibration and energy here is from DFT or beyond. ", "energies": "Final energies are single points by PySCF, in the def2-TZVPD basis with density fitting, in SMD's continuum of water at 25 °C, with SMD18's radii for Br and I and at least 2 Å for each metal. Elements past Kr have def2's scalar-relativistic core potentials, and there is no other relativity, no spin–orbit coupling and no counterpoise correction. The second continuum is C-PCM, with 1.2 times the van der Waals radii (1.32 Å for H, and at least 2.4 Å for metals) and no surface tensions. The values in a vacuum are on the same structures. There most ions with two or more negative charges don't bind their last electrons, which only the basis holds in. CCSD(T) is a composite estimate of its basis limit in a vacuum, with ωB97M-V's solvation energy added: Hartree–Fock in quadruple zeta, MP2's correlation extrapolated from triple and quadruple zeta (both by PySCF), and Psi4's DLPNO-CCSD(T) less its local MP2 in triple zeta, with its normal cut-offs, but for a tight one on pairs and looser ones on triples. The bases are jun-cc-pV(n+d)Z for H, B to F and Al to Cl, cc-pwCVnZ for the d block, and aug-cc-pwCVnZ less its highest diffuse shell for the heavier p block, with core potentials from Cu on. The d block's outer cores and the heavier p block's d shells are correlated, and other cores are frozen. On 14 small reactions of ours, the local approximation was 0.014 eV (0.6% of their mean size) from canonical CCSD(T) on average, and at most 0.04 eV (3%), and bound every complex a little too weakly.", "charges_and_bond_orders": "Charges, Wiberg's bond orders (both in intrinsic atomic orbitals) and frontier levels are ωB97M-V's in SMD. Atoms are numbered by their lines in that point's own structure, and angles are in degrees.", "free_energies": "A free energy adds to each method's energy the zero-point and thermal terms of a rigid rotor and harmonic oscillator, with Grimme's free-rotor entropy for soft modes, at 1 mol/L. Each state is the lowest arrangement that was found for it, with no symmetry number or entropy of conformers, so values are for one bond. Changes of conformer and of hydrogen bonds, the moves of protons away from an intermediate's centre or within the reactants' and products' complexes, and a metal's uptake of water are all taken to be fast.", "barriers_and_rates": "The barrier is the largest rise in free energy along the path, from the separate reactants, their complex, or any intermediate that is reached before that rise's top. B3LYP-D4, with estimated thermal terms, judges which minima off the path are so reached. But where such a minimum seemed deep enough to raise the barrier, and its way in lay within about 30 kJ/mol of that top, ωB97M-V at 25 °C settles it for all methods. Every method's barrier is along the path that is lowest by ωB97M-V, which needn't be its own lowest. Rates are Eyring's, with no tunnelling or recrossing. The continuum is that of pure water at 25 °C at every temperature, which is a rough stand-in for a hot or concentrated bath, and its own entropy is counted in the energy. Bringing molecules together costs a gas's entropy here, so a barrier from the separate reactants probably grows too fast with temperature, by roughly 15 kJ/mol in 100 K, and these rates give no reliable activation energy."}, "known_errors": "These calculations missed their check against measurements, in every method. On 31 measured rates of molecules in water, ωB97M-V's barriers are 13 kJ/mol (17%) off on average, which is over a hundredfold in rate. It orders 49 of 53 clearly different pairs of molecules' rates rightly, but its differences are about as far off as the measured ones are large. Against 19 etch rates of Si, Ge and their compounds, each taken as one site's barrier, it's 27 kJ/mol (30%) off, and orders only 16 of 21 clear pairs rightly, so it doesn't predict selectivities. Its 22 activation energies are 30 kJ/mol (51%) too low on average. No molecule tested an oxidation, fluoride's attack on Si, or any bond of Si or Ge but Si–O, and nothing tested HfO₂, ZrO₂, a low-k film or any III–V compound but AlN. For metals, ωB97M-V's barriers are 15 kJ/mol (29%) too low on average for eight exchanges on dissolved Al and Ga. Against nine etch rates of metals' oxides they are 44 (54%) too low, and order only 8 of 14 clear pairs rightly. In our own tests, three new searches in place of the one, with an earlier and less thorough way of following them up, moved 102 barriers by 4 kJ/mol (6%) on average, 13 of them by over 10, and by at most 26. Converging and vibrating the structures again in a triple-zeta basis on every atom moved 21 smaller cases' barriers by 1.2 kJ/mol (1.4%) on average, and by at most 4. The forces leave out the grid's response. Adding it, on a finer grid, moved 34 structures' free energies by 0.3 kJ/mol on average (0.4% of a typical barrier), and by at most 3.", "separate_reactants": {"about": "The zero of every level is the cluster alone at 1 mol/L, and the etchant together with its waters at 1 mol/L, each in the continuum. Its metal has taken up no more water there, so the other levels include any that it then binds.", "cluster": {"centre": "Sn2", "centre's_charge": 1.76, "centre's_neighbours": [{"atoms": "Sn2–O5", "group": "O(Sn), which leaves", "length_ang": 2.024, "bond_order": 0.64, "charge": -1.06, "hydrogen_bonds_accepted": 0}, {"atoms": "Sn2–C1", "group": "CH₃", "length_ang": 2.133, "bond_order": 0.83, "charge": -0.88, "angle_from_the_leaving_atom": 107}, {"atoms": "Sn2–C3", "group": "CH₃", "length_ang": 2.133, "bond_order": 0.84, "charge": -0.88, "angle_from_the_leaving_atom": 106}, {"atoms": "Sn2–O4", "group": "OH", "length_ang": 2.053, "bond_order": 0.6, "charge": -0.93, "hydrogen_bonds_accepted": 1, "angle_from_the_leaving_atom": 100}], "highest_filled_eV": -9.97, "lowest_empty_eV": 0.33}, "etchant_with_its_waters": {"molecules": "H₂O₂ + 3 H₂O", "highest_filled_eV": -10.452}}, "mechanism": "binding first: the metal takes a new group, beside its waters or in place of one, and the bond breaks afterwards", "lowest_path_found": [{"point": "the reactants' complex", "molecules": "Sn₂C₃H₁₆O₆ + H₂O₂ + H₂O", "free_energy_at_25_C_kJ_per_mol": {"ωB97M-V": -6.4, "PBE0-D3(BJ)": -2.5, "r²SCAN-D4": -17.2, "LC-ωPBE-D3(BJ)": -3.0, "ωB97M-V in C-PCM": -17.3}, "energy_without_thermal_terms_by_ωB97M-V_kJ_per_mol": -75.5, "centre": "Sn6", "centre's_charge": 1.73, "centre's_neighbours": [{"atoms": "Sn6–O5", "group": "O(Sn), which leaves", "length_ang": 2.024, "bond_order": 0.61, "charge": -1.0, "hydrogen_bonds_accepted": 1}, {"atoms": "Sn6–C7", "group": "CH₃", "length_ang": 2.131, "bond_order": 0.84, "charge": -0.87, "angle_from_the_leaving_atom": 107}, {"atoms": "Sn6–C8", "group": "CH₃", "length_ang": 2.136, "bond_order": 0.83, "charge": -0.87, "angle_from_the_leaving_atom": 114}, {"atoms": "Sn6–O9", "group": "OH", "length_ang": 2.109, "bond_order": 0.5, "charge": -0.92, "hydrogen_bonds_accepted": 1, "angle_from_the_leaving_atom": 90}, {"atoms": "Sn6–O12", "group": "OH₂", "length_ang": 2.609, "bond_order": 0.15, "charge": -0.77, "hydrogen_bonds_accepted": 0, "angle_from_the_leaving_atom": 80}]}, {"point": "saddle 1", "what": "Between the two ends of its descents, Sn6–O10 forms and H27 moves from O10 to O13.", "unstable_mode_per_cm": "606i", "that_mode_mostly_changes": ["O10–H27", "O13–H27"], "free_energy_at_25_C_kJ_per_mol": {"ωB97M-V": 13.7, "PBE0-D3(BJ)": 17.4, "r²SCAN-D4": -3.8, "LC-ωPBE-D3(BJ)": 16.9, "ωB97M-V in C-PCM": 11.2}, "energy_without_thermal_terms_by_ωB97M-V_kJ_per_mol": -45.2, "centre": "Sn6", "centre's_charge": 1.72, "centre's_neighbours": [{"atoms": "Sn6–O5", "group": "OH(Sn), which leaves", "length_ang": 2.136, "bond_order": 0.44, "charge": -0.85, "hydrogen_bonds_accepted": 1}, {"atoms": "Sn6–C7", "group": "CH₃", "length_ang": 2.126, "bond_order": 0.85, "charge": -0.86, "angle_from_the_leaving_atom": 105}, {"atoms": "Sn6–C8", "group": "CH₃", "length_ang": 2.132, "bond_order": 0.85, "charge": -0.86, "angle_from_the_leaving_atom": 113}, {"atoms": "Sn6–O9", "group": "OH", "length_ang": 2.092, "bond_order": 0.54, "charge": -0.93, "hydrogen_bonds_accepted": 1, "angle_from_the_leaving_atom": 88}, {"atoms": "Sn6–O10", "group": "O(O)", "length_ang": 2.411, "bond_order": 0.24, "charge": -0.49, "hydrogen_bonds_accepted": 1, "angle_from_the_leaving_atom": 73}], "other_changing_bonds": [{"atoms": "O10–H27", "length_ang": 1.226, "bond_order": 0.41}, {"atoms": "O13–H27", "length_ang": 1.196, "bond_order": 0.44}]}, {"point": "intermediate 1", "what": "an intermediate with the bond whole, and a new group other than water on the metal", "molecules": "Sn₂C₃H₁₆O₇ + 2 H₂O", "free_energy_at_25_C_kJ_per_mol": {"ωB97M-V": -12.0, "PBE0-D3(BJ)": -3.6, "r²SCAN-D4": -22.1, "LC-ωPBE-D3(BJ)": -5.2, "ωB97M-V in C-PCM": -19.9}, "energy_without_thermal_terms_by_ωB97M-V_kJ_per_mol": -80.5, "centre": "Sn6", "centre's_charge": 1.72, "centre's_neighbours": [{"atoms": "Sn6–O5", "group": "OH(Sn), which leaves", "length_ang": 2.098, "bond_order": 0.5, "charge": -0.87, "hydrogen_bonds_accepted": 0}, {"atoms": "Sn6–C7", "group": "CH₃", "length_ang": 2.128, "bond_order": 0.85, "charge": -0.86, "angle_from_the_leaving_atom": 108}, {"atoms": "Sn6–C8", "group": "CH₃", "length_ang": 2.129, "bond_order": 0.85, "charge": -0.86, "angle_from_the_leaving_atom": 112}, {"atoms": "Sn6–O11", "group": "O(O)", "length_ang": 2.143, "bond_order": 0.47, "charge": -0.57, "hydrogen_bonds_accepted": 1, "angle_from_the_leaving_atom": 87}, {"atoms": "Sn6–O14", "group": "OH₂", "length_ang": 2.417, "bond_order": 0.22, "charge": -0.76, "hydrogen_bonds_accepted": 0, "angle_from_the_leaving_atom": 79}]}, {"point": "held point 1", "what": "No lower saddle was found for this part, in which Sn6–O5 breaks. In its place this is the structure relaxed with O5–Sn6 held apart, from which DFT falls to the bonded side when it's let go.", "force_left_on_that_bond_eV_per_ang": 0.07, "free_energy_at_25_C_kJ_per_mol": {"ωB97M-V": 10.0, "PBE0-D3(BJ)": 13.0, "r²SCAN-D4": 0.3, "LC-ωPBE-D3(BJ)": 13.9, "ωB97M-V in C-PCM": 4.4}, "energy_without_thermal_terms_by_ωB97M-V_kJ_per_mol": -55.7, "centre": "Sn6", "centre's_charge": 1.74, "centre's_neighbours": [{"atoms": "Sn6–O5", "group": "OH(Sn), which leaves", "length_ang": 3.648, "bond_order": 0, "charge": -0.9, "hydrogen_bonds_accepted": 1}, {"atoms": "Sn6–C7", "group": "CH₃", "length_ang": 2.132, "bond_order": 0.84, "charge": -0.87, "angle_from_the_leaving_atom": 73}, {"atoms": "Sn6–C8", "group": "CH₃", "length_ang": 2.13, "bond_order": 0.85, "charge": -0.87, "angle_from_the_leaving_atom": 75}, {"atoms": "Sn6–O9", "group": "OH", "length_ang": 2.032, "bond_order": 0.66, "charge": -0.96, "hydrogen_bonds_accepted": 0, "angle_from_the_leaving_atom": 178}, {"atoms": "Sn6–O11", "group": "O(O)", "length_ang": 2.089, "bond_order": 0.52, "charge": -0.55, "hydrogen_bonds_accepted": 1, "angle_from_the_leaving_atom": 79}]}, {"point": "the products' complex", "molecules": "SnCH₈O₄ + SnC₂H₈O₃ + 2 H₂O", "free_energy_at_25_C_kJ_per_mol": {"ωB97M-V": 3.5, "PBE0-D3(BJ)": 2.0, "r²SCAN-D4": -9.7, "LC-ωPBE-D3(BJ)": 5.8, "ωB97M-V in C-PCM": -6.2}, "energy_without_thermal_terms_by_ωB97M-V_kJ_per_mol": -60.6, "centre": "Sn6", "centre's_charge": 1.75, "centre's_neighbours": [{"atoms": "Sn6–O5", "group": "OH₂(Sn), which leaves", "length_ang": 3.993, "bond_order": 0, "charge": -0.76, "hydrogen_bonds_accepted": 0}, {"atoms": "Sn6–C7", "group": "CH₃", "length_ang": 2.13, "bond_order": 0.86, "charge": -0.87}, {"atoms": "Sn6–C8", "group": "CH₃", "length_ang": 2.131, "bond_order": 0.85, "charge": -0.86}, {"atoms": "Sn6–O9", "group": "OH", "length_ang": 2.023, "bond_order": 0.65, "charge": -0.92, "hydrogen_bonds_accepted": 1}, {"atoms": "Sn6–O10", "group": "O(O)", "length_ang": 2.094, "bond_order": 0.52, "charge": -0.55, "hydrogen_bonds_accepted": 1}]}], "barrier": {"at_25_C_kJ_per_mol": {"ωB97M-V": 22.0, "PBE0-D3(BJ)": 19.9, "r²SCAN-D4": 22.4, "LC-ωPBE-D3(BJ)": 20.0, "ωB97M-V in C-PCM": 28.5}, "range_over_the_methods_kJ_per_mol": 8.6, "that_range_as_percent_of_ωB97M-V's_barrier": 39, "by_ωB97M-V_it_runs": "from intermediate 1 to held point 1", "its_parts_by_ωB97M-V_kJ_per_mol": {"energy_in_a_vacuum": 20.9, "the_continuum": 3.9, "zero_point_energy": -2.1, "thermal_enthalpy": -0.8, "minus_T_times_entropy": 0.2}, "the_same_rise_by_the_structures'_B3LYP-D4_kJ_per_mol": 22.2}, "rates": [{"celsius": 25, "barrier_by_ωB97M-V_kJ_per_mol": 22.0, "log10_of_the_rate_per_second_with_1_mol_per_L_of_etchant": {"ωB97M-V": 8.9, "PBE0-D3(BJ)": 9.3, "r²SCAN-D4": 8.9, "LC-ωPBE-D3(BJ)": 9.3, "ωB97M-V in C-PCM": 7.8}}, {"celsius": 80, "barrier_by_ωB97M-V_kJ_per_mol": 25.7, "log10_of_the_rate_per_second_with_1_mol_per_L_of_etchant": {"ωB97M-V": 9.1, "PBE0-D3(BJ)": 8.5, "r²SCAN-D4": 9.5, "LC-ωPBE-D3(BJ)": 8.6, "ωB97M-V in C-PCM": 8.6}}], "other_minima": [{"point": "intermediate 2", "what": "an intermediate with the bond whole, and a new group other than water on the metal", "molecules": "Sn₂C₃H₁₆O₇ + 2 H₂O", "free_energy_at_25_C_kJ_per_mol": {"ωB97M-V": -5.7, "PBE0-D3(BJ)": -0.5, "r²SCAN-D4": -13.6, "LC-ωPBE-D3(BJ)": -3.1, "ωB97M-V in C-PCM": -13.0}, "energy_without_thermal_terms_by_ωB97M-V_kJ_per_mol": -69.8, "centre": "Sn6", "centre's_charge": 1.72, "centre's_neighbours": [{"atoms": "Sn6–O5", "group": "O(Sn), which leaves", "length_ang": 2.039, "bond_order": 0.59, "charge": -0.98, "hydrogen_bonds_accepted": 2}, {"atoms": "Sn6–C7", "group": "CH₃", "length_ang": 2.132, "bond_order": 0.84, "charge": -0.87, "angle_from_the_leaving_atom": 114}, {"atoms": "Sn6–C8", "group": "CH₃", "length_ang": 2.13, "bond_order": 0.84, "charge": -0.86, "angle_from_the_leaving_atom": 106}, {"atoms": "Sn6–O9", "group": "OH", "length_ang": 2.087, "bond_order": 0.53, "charge": -0.91, "hydrogen_bonds_accepted": 1, "angle_from_the_leaving_atom": 93}, {"atoms": "Sn6–O11", "group": "OH(O)", "length_ang": 2.724, "bond_order": 0.12, "charge": -0.43, "hydrogen_bonds_accepted": 0, "angle_from_the_leaving_atom": 72}]}, {"point": "intermediate 3", "what": "an intermediate with the bond whole, and a new group other than water on the metal", "molecules": "Sn₂C₃H₁₆O₇ + 2 H₂O", "free_energy_at_25_C_kJ_per_mol": {"ωB97M-V": -4.9, "PBE0-D3(BJ)": 2.9, "r²SCAN-D4": -12.9, "LC-ωPBE-D3(BJ)": 2.0, "ωB97M-V in C-PCM": -10.2}, "energy_without_thermal_terms_by_ωB97M-V_kJ_per_mol": -73.4, "centre": "Sn6", "centre's_charge": 1.73, "centre's_neighbours": [{"atoms": "Sn6–O5", "group": "OH(Sn), which leaves", "length_ang": 2.09, "bond_order": 0.51, "charge": -0.86, "hydrogen_bonds_accepted": 0}, {"atoms": "Sn6–C7", "group": "CH₃", "length_ang": 2.128, "bond_order": 0.84, "charge": -0.87, "angle_from_the_leaving_atom": 111}, {"atoms": "Sn6–C8", "group": "CH₃", "length_ang": 2.131, "bond_order": 0.85, "charge": -0.86, "angle_from_the_leaving_atom": 107}, {"atoms": "Sn6–O9", "group": "OH", "length_ang": 2.088, "bond_order": 0.55, "charge": -0.93, "hydrogen_bonds_accepted": 1, "angle_from_the_leaving_atom": 90}, {"atoms": "Sn6–O10", "group": "OH(O)", "length_ang": 2.561, "bond_order": 0.16, "charge": -0.41, "hydrogen_bonds_accepted": 0, "angle_from_the_leaving_atom": 82}], "imaginary_modes_counted_as_real_per_cm": ["15i"]}], "ways_into_side_wells": [{"from": "the reactants' complex", "to": "intermediate 2", "point": "held point 2", "what": "No lower saddle was found for this part, in which Sn6–O11 forms. In its place this is the structure relaxed with Sn6–O11 held apart, from which DFT falls to the bonded side when it's let go.", "force_left_on_that_bond_eV_per_ang": 0.05, "free_energy_at_25_C_kJ_per_mol": {"ωB97M-V": 3.7, "PBE0-D3(BJ)": 4.1, "r²SCAN-D4": -3.7, "LC-ωPBE-D3(BJ)": 3.8, "ωB97M-V in C-PCM": -5.6}, "energy_without_thermal_terms_by_ωB97M-V_kJ_per_mol": -58.5, "centre": "Sn6", "centre's_charge": 1.74, "centre's_neighbours": [{"atoms": "Sn6–O5", "group": "O(Sn), which leaves", "length_ang": 2.016, "bond_order": 0.63, "charge": -1.01, "hydrogen_bonds_accepted": 1}, {"atoms": "Sn6–C7", "group": "CH₃", "length_ang": 2.133, "bond_order": 0.83, "charge": -0.88, "angle_from_the_leaving_atom": 111}, {"atoms": "Sn6–C8", "group": "CH₃", "length_ang": 2.131, "bond_order": 0.84, "charge": -0.87, "angle_from_the_leaving_atom": 104}, {"atoms": "Sn6–O9", "group": "OH", "length_ang": 2.062, "bond_order": 0.57, "charge": -0.9, "hydrogen_bonds_accepted": 1, "angle_from_the_leaving_atom": 97}, {"atoms": "Sn6–O11", "group": "OH(O)", "length_ang": 3.648, "bond_order": 0, "charge": -0.47, "hydrogen_bonds_accepted": 0, "angle_from_the_leaving_atom": 74}]}, {"from": "intermediate 2", "to": "an intermediate with the bond whole, and a new group other than water on the metal", "point": "saddle 2", "what": "Between the two ends of its descents, H27 moves from O10 to O13.", "unstable_mode_per_cm": "681i", "that_mode_mostly_changes": ["O10–H27", "O13–H27"], "free_energy_at_25_C_kJ_per_mol": {"ωB97M-V": 21.3, "PBE0-D3(BJ)": 22.5, "r²SCAN-D4": -0.5, "LC-ωPBE-D3(BJ)": 24.9, "ωB97M-V in C-PCM": 7.8}, "energy_without_thermal_terms_by_ωB97M-V_kJ_per_mol": -41.5, "centre": "Sn6", "centre's_charge": 1.7, "centre's_neighbours": [{"atoms": "Sn6–O5", "group": "O(Sn), which leaves", "length_ang": 2.022, "bond_order": 0.63, "charge": -1.01, "hydrogen_bonds_accepted": 1}, {"atoms": "Sn6–C7", "group": "CH₃", "length_ang": 2.134, "bond_order": 0.83, "charge": -0.87, "angle_from_the_leaving_atom": 117}, {"atoms": "Sn6–C8", "group": "CH₃", "length_ang": 2.127, "bond_order": 0.85, "charge": -0.86, "angle_from_the_leaving_atom": 109}, {"atoms": "Sn6–O9", "group": "OH₂", "length_ang": 2.36, "bond_order": 0.26, "charge": -0.76, "hydrogen_bonds_accepted": 0, "angle_from_the_leaving_atom": 82}, {"atoms": "Sn6–O10", "group": "O(O)", "length_ang": 2.262, "bond_order": 0.34, "charge": -0.49, "hydrogen_bonds_accepted": 1, "angle_from_the_leaving_atom": 88}], "other_changing_bonds": [{"atoms": "O10–H27", "length_ang": 1.245, "bond_order": 0.4}, {"atoms": "O13–H27", "length_ang": 1.187, "bond_order": 0.45}], "other_imaginary_modes_counted_as_real_per_cm": ["19i"]}, {"from": "intermediate 1", "to": "an intermediate with the bond whole, and a new group other than water on the metal", "point": "saddle 3", "what": "Between the two ends of its descents, H28 moves from O12 to O4 and H29 moves from O5 to O12.", "unstable_mode_per_cm": "235i", "that_mode_mostly_changes": ["O5–H29", "O4–H28", "O12–H29"], "free_energy_at_25_C_kJ_per_mol": {"ωB97M-V": 34.4, "PBE0-D3(BJ)": 24.9, "r²SCAN-D4": 7.7, "LC-ωPBE-D3(BJ)": 32.9, "ωB97M-V in C-PCM": 22.2}, "energy_without_thermal_terms_by_ωB97M-V_kJ_per_mol": -33.2, "centre": "Sn6", "centre's_charge": 1.72, "centre's_neighbours": [{"atoms": "Sn6–O5", "group": "O(Sn), which leaves", "length_ang": 2.029, "bond_order": 0.61, "charge": -0.97, "hydrogen_bonds_accepted": 1}, {"atoms": "Sn6–C7", "group": "CH₃", "length_ang": 2.131, "bond_order": 0.85, "charge": -0.86, "angle_from_the_leaving_atom": 103}, {"atoms": "Sn6–C8", "group": "CH₃", "length_ang": 2.131, "bond_order": 0.86, "charge": -0.86, "angle_from_the_leaving_atom": 110}, {"atoms": "Sn6–O11", "group": "O(O)", "length_ang": 2.08, "bond_order": 0.55, "charge": -0.56, "hydrogen_bonds_accepted": 1, "angle_from_the_leaving_atom": 101}], "other_changing_bonds": [{"atoms": "O4–H28", "length_ang": 1.474, "bond_order": 0.23}, {"atoms": "O5–H29", "length_ang": 1.352, "bond_order": 0.3}, {"atoms": "O12–H28", "length_ang": 1.053, "bond_order": 0.61}, {"atoms": "O12–H29", "length_ang": 1.104, "bond_order": 0.54}]}, {"from": "intermediate 1", "to": "intermediate 3", "point": "saddle 4", "what": "Between the two ends of its descents, H27 moves from O13 to O10.", "unstable_mode_per_cm": "563i", "that_mode_mostly_changes": ["O10–H27", "O13–H27"], "free_energy_at_25_C_kJ_per_mol": {"ωB97M-V": 5.6, "PBE0-D3(BJ)": 15.9, "r²SCAN-D4": -13.4, "LC-ωPBE-D3(BJ)": 12.4, "ωB97M-V in C-PCM": -6.7}, "energy_without_thermal_terms_by_ωB97M-V_kJ_per_mol": -59.3, "centre": "Sn6", "centre's_charge": 1.73, "centre's_neighbours": [{"atoms": "Sn6–O5", "group": "OH(Sn), which leaves", "length_ang": 2.101, "bond_order": 0.48, "charge": -0.85, "hydrogen_bonds_accepted": 0}, {"atoms": "Sn6–C7", "group": "CH₃", "length_ang": 2.134, "bond_order": 0.84, "charge": -0.87, "angle_from_the_leaving_atom": 118}, {"atoms": "Sn6–C8", "group": "CH₃", "length_ang": 2.136, "bond_order": 0.83, "charge": -0.88, "angle_from_the_leaving_atom": 107}, {"atoms": "Sn6–O9", "group": "OH", "length_ang": 2.129, "bond_order": 0.48, "charge": -0.94, "hydrogen_bonds_accepted": 1, "angle_from_the_leaving_atom": 84}, {"atoms": "Sn6–O10", "group": "O(O)", "length_ang": 2.326, "bond_order": 0.3, "charge": -0.5, "hydrogen_bonds_accepted": 1, "angle_from_the_leaving_atom": 80}], "other_changing_bonds": [{"atoms": "O10–H27", "length_ang": 1.251, "bond_order": 0.39}, {"atoms": "O13–H27", "length_ang": 1.174, "bond_order": 0.46}]}], "net_reaction": {"about": "That bond's reaction with the neutral reagent, between separate molecules in the continuum with no explicit water, each at 1 mol/L but for water, which is pure. Against eight measured equilibria, ωB97M-V's net reactions are 28 kJ/mol (109%) too favourable for the four in which HF replaces a borate's OH, and 6 (47%) off on average for the rest.", "smiles": "OO + [CH3][Sn]([CH3])([OH])[O][Sn]([CH3])([OH])[OH] >> [CH3][Sn]([CH3])([OH])[O]O + [CH3][Sn]([OH])([OH])[OH]", "free_energy_at_25_C_kJ_per_mol": {"ωB97M-V": -0.1, "PBE0-D3(BJ)": 2.1, "r²SCAN-D4": -1.0, "LC-ωPBE-D3(BJ)": 2.9, "CCSD(T)": 4.2, "ωB97M-V in C-PCM": 3.7}, "energy_without_thermal_terms_by_ωB97M-V_kJ_per_mol": 18.4}, "other_saddles_or_held_points": {"about": "These are the structures' own B3LYP-D4 energies, with no thermal terms, above the reactants' complex. None is on the paths above.", "list": [{"between": ["intermediate 2", "intermediate 1"], "is_a_saddle": true, "energy_kJ_per_mol": 36.7, "changing_bonds_ang": ["O–H 1.52", "O–H 1.32", "O–H 1.13", "O–H 1.04"]}]}, "starts_in_the_search": 10971, "doubts": ["Some of these results are doubtful; see the notes after them."], "series": ["Sn(OH)–OSn(OH)₂CH₃, with OH or CH₃ on the centre, in which what changes is the number of CH₃ groups on the centre", "Sn(CH₃)₂(OH)–OSn(OH)₂CH₃ with each etchant"], "structures_ang": {"the separate cluster": ["C -0.303 2.762 0.240", "Sn -0.181 1.113 -1.106", "C -0.984 0.934 -3.074", "O 1.833 0.722 -1.176", "O -0.809 -0.524 -0.095", "Sn 0.174 -1.406 1.383", "C -0.379 -3.389 1.895", "O -0.074 -0.210 2.993", "O 2.107 -1.168 0.878", "H 0.204 2.470 1.172", "H 0.192 3.637 -0.204", "H -1.360 2.987 0.442", "H -2.081 0.984 -3.017", "H -0.669 -0.034 -3.487", "H -0.601 1.756 -3.695", "H 2.083 0.279 -2.002", "H 0.272 -3.721 2.714", "H -1.430 -3.380 2.215", "H -0.246 -4.025 1.010", "H 0.105 0.718 2.768", "H 2.148 -0.506 0.146"], "the reactants' complex": ["C 2.230 2.154 0.458", "Sn 0.936 1.169 -0.913", "O 0.518 1.844 -2.771", "O -0.799 2.708 -0.307", "O -0.455 -0.138 -0.340", "Sn -1.098 -0.500 1.545", "C -2.798 -1.774 1.387", "C 0.409 -0.241 3.036", "O -1.993 1.410 1.601", "O 0.802 -2.575 -1.623", "O -0.501 -2.077 -2.008", "O 0.221 -2.703 1.080", "O 2.121 -0.338 -1.725", "O -0.266 -0.367 -4.272", "H 3.156 1.571 0.543", "H 2.437 3.161 0.071", "H 1.712 2.212 1.424", "H -0.146 2.551 -2.737", "H -1.294 2.289 0.478", "H -2.786 -2.233 0.389", "H -3.708 -1.172 1.517", "H -2.744 -2.555 2.158", "H 1.366 -0.076 2.522", "H 0.470 -1.143 3.661", "H 0.156 0.634 3.650", "H -1.875 1.835 2.465", "H 1.388 -1.747 -1.717", "H -0.007 0.455 -3.795", "H 1.034 -2.751 1.605", "H 0.522 -2.715 0.138", "H 2.421 -0.120 -2.621", "H -0.474 3.570 -0.001", "H -0.338 -1.030 -3.553", "H -0.619 -1.310 -1.343"], "saddle 1": ["C 2.232 2.036 0.593", "Sn 1.226 1.185 -1.076", "O 1.664 1.148 -3.041", "O -0.181 2.699 -1.297", "O -0.318 -0.154 -0.607", "Sn -0.409 -1.364 1.151", "C -2.026 -2.707 0.832", "C 1.403 -1.318 2.274", "O -1.430 0.205 2.085", "O 0.967 -2.523 -0.453", "O 0.230 -2.689 -1.689", "O -2.830 0.554 -1.198", "O 2.405 -0.680 -1.063", "O -2.105 2.419 0.662", "H 1.557 1.936 1.454", "H 3.170 1.498 0.772", "H 2.417 3.097 0.378", "H 1.244 1.900 -3.489", "H -0.738 2.577 -2.082", "H -2.702 -2.251 0.095", "H -2.550 -2.847 1.787", "H -1.643 -3.664 0.457", "H 1.842 -2.324 2.296", "H 1.174 -0.972 3.291", "H 2.090 -0.618 1.782", "H -0.945 0.500 2.871", "H 1.761 -1.642 -0.762", "H -2.945 0.952 -2.074", "H -1.229 0.155 -0.887", "H -2.792 1.317 -0.568", "H 2.795 -0.853 -1.934", "H -1.359 2.583 0.033", "H -1.814 1.641 1.209", "H -0.161 -1.797 -1.804"], "intermediate 1": ["C 0.381 2.027 2.613", "Sn 1.018 1.526 0.646", "O 2.617 0.317 0.286", "O -0.309 1.822 -0.895", "O 0.018 -0.441 0.716", "Sn -0.004 -1.905 -0.787", "C -0.673 -3.727 0.085", "C 1.073 -1.293 -2.518", "O 2.089 3.218 0.138", "O -1.877 0.004 -2.177", "O -1.946 -1.176 -1.327", "O -2.723 -0.140 1.069", "O -2.662 2.556 0.319", "O 2.181 -2.251 0.187", "H 0.688 3.058 2.834", "H -0.712 1.932 2.650", "H 0.845 1.326 3.320", "H 3.420 0.820 0.077", "H -0.021 2.550 -1.469", "H -0.517 -3.660 1.171", "H -0.088 -4.559 -0.331", "H -1.739 -3.859 -0.141", "H 1.405 -0.258 -2.364", "H 1.939 -1.955 -2.648", "H 0.405 -1.352 -3.387", "H 2.487 3.151 -0.743", "H -1.331 0.659 -1.662", "H -2.641 -0.543 0.168", "H -0.919 -0.300 1.005", "H -2.803 0.825 0.891", "H -2.429 3.151 1.048", "H -1.805 2.375 -0.143", "H 2.131 -2.595 1.094", "H 2.503 -1.303 0.275"], "held point 1": ["C -2.400 -1.155 -2.925", "Sn -0.697 -0.695 -1.737", "O 0.817 -0.184 -3.066", "O 0.458 -2.157 -0.936", "O -0.553 1.074 -0.769", "Sn 1.152 0.174 2.327", "C 2.615 0.076 0.779", "C -0.227 1.699 2.882", "O 2.046 -0.353 4.074", "O 0.627 -2.629 1.647", "O -0.122 -1.463 2.085", "O -1.930 -1.199 0.168", "O 1.522 2.303 -2.345", "O -2.926 1.373 0.467", "H -3.226 -0.511 -2.594", "H -2.156 -0.965 -3.978", "H -2.653 -2.212 -2.767", "H 0.540 -0.306 -3.987", "H 1.312 -2.187 -1.396", "H 2.139 0.334 -0.175", "H 3.012 -0.947 0.748", "H 3.415 0.791 1.017", "H -0.305 2.432 2.070", "H 0.137 2.178 3.801", "H -1.203 1.226 3.061", "H 2.789 -0.960 3.927", "H 0.609 -2.514 0.650", "H 0.108 1.658 -1.195", "H -1.301 -1.292 0.945", "H -2.477 -0.405 0.383", "H 2.363 2.243 -1.867", "H 1.372 1.391 -2.715", "H -2.819 1.692 1.376", "H -2.037 1.491 0.046"], "the products' complex": ["C 0.756 0.215 4.079", "Sn -0.508 0.046 2.374", "O -1.060 -1.775 1.652", "O -0.685 1.544 1.020", "O 1.319 -0.477 1.134", "Sn -0.756 -0.470 -2.277", "C 0.002 -0.586 -4.264", "C -2.704 -0.887 -1.518", "O -0.141 1.342 -1.621", "O 0.555 -1.623 -1.121", "O -0.131 -2.793 -0.598", "O 2.438 1.897 -1.927", "O 3.051 1.513 0.690", "O -2.423 0.468 3.030", "H 1.521 0.972 3.861", "H 1.229 -0.762 4.252", "H 0.151 0.512 4.946", "H -2.016 -1.895 1.765", "H -1.506 2.037 1.177", "H -0.561 0.110 -4.901", "H 1.064 -0.303 -4.236", "H -0.110 -1.614 -4.635", "H -2.944 -1.944 -1.696", "H -3.424 -0.239 -2.035", "H -2.695 -0.672 -0.441", "H -0.343 1.442 -0.653", "H 1.092 -0.850 0.232", "H -0.514 -2.444 0.263", "H 2.823 1.190 -2.467", "H 2.807 2.328 1.156", "H 1.955 0.279 0.991", "H 2.885 1.704 -0.271", "H -2.590 0.062 3.895", "H 1.465 1.671 -1.856"], "intermediate 2": ["C -1.220 1.184 -3.363", "Sn -1.229 0.264 -1.445", "O -1.360 2.494 -0.509", "O -2.854 0.036 -0.276", "O 0.451 0.176 -0.360", "Sn 0.608 0.190 1.673", "C -0.795 -1.081 2.654", "C 2.644 0.629 2.118", "O -0.288 2.070 1.826", "O 2.087 -1.848 -0.537", "O 1.616 -2.180 0.787", "O -0.564 -3.489 0.084", "O 2.136 2.025 -1.452", "O -1.169 -1.767 -1.830", "H -1.332 0.403 -4.125", "H -0.260 1.706 -3.479", "H -2.053 1.898 -3.407", "H -0.796 3.117 -0.994", "H -3.150 0.891 0.072", "H -1.556 -1.378 1.922", "H -1.258 -0.515 3.475", "H -0.276 -1.966 3.045", "H 3.095 1.105 1.237", "H 3.177 -0.300 2.360", "H 2.672 1.319 2.973", "H -0.966 2.088 2.519", "H 1.510 -1.047 -0.722", "H 0.806 -2.747 0.587", "H -0.840 -2.872 -0.659", "H -0.367 -4.334 -0.347", "H 2.825 2.196 -0.793", "H -1.879 -2.047 -2.427", "H 1.544 1.356 -1.024", "H -0.958 2.424 0.419"], "intermediate 3": ["C 0.884 3.247 -0.222", "Sn 1.503 1.288 -0.792", "O 0.527 0.128 -2.172", "O -2.149 0.954 -2.161", "O -0.028 0.403 0.554", "Sn -0.683 -1.485 1.166", "C -1.737 -2.458 -0.406", "C 0.547 -2.062 2.807", "O -2.341 -0.627 2.103", "O 1.413 -2.229 -0.103", "O 1.337 -2.350 -1.536", "O -2.592 1.558 0.590", "O 2.697 -0.007 0.235", "O 3.059 1.637 -2.112", "H -0.199 3.322 -0.387", "H 1.118 3.382 0.842", "H 1.426 3.976 -0.838", "H 0.900 0.287 -3.055", "H -1.217 0.639 -2.171", "H -1.616 -1.863 -1.320", "H -2.797 -2.512 -0.123", "H -1.325 -3.464 -0.555", "H 0.647 -3.156 2.818", "H 0.073 -1.712 3.734", "H 1.532 -1.594 2.681", "H -2.135 -0.354 3.011", "H 2.059 -1.460 0.046", "H -2.670 0.806 1.241", "H -0.819 0.990 0.553", "H -2.320 1.193 -1.229", "H 3.605 0.042 -0.107", "H 3.097 2.575 -2.354", "H -2.755 2.373 1.087", "H 0.959 -1.466 -1.823"], "held point 2": ["C -1.343 0.775 -3.562", "Sn -1.344 0.194 -1.514", "O -1.679 2.555 -1.009", "O -2.995 0.057 -0.367", "O 0.274 0.376 -0.371", "Sn 0.472 0.982 1.541", "C -0.742 -0.195 2.841", "C 2.544 1.445 1.719", "O -0.500 2.788 1.328", "O 2.654 -2.817 0.289", "O 1.883 -2.381 1.430", "O -0.593 -3.088 0.721", "O 2.493 -0.677 -1.306", "O -1.121 -1.861 -1.565", "H -1.376 -0.131 -4.181", "H -0.420 1.341 -3.751", "H -2.223 1.406 -3.743", "H -1.252 2.742 -0.116", "H -3.363 0.938 -0.197", "H -0.220 -1.133 3.070", "H -1.689 -0.401 2.325", "H -0.923 0.374 3.764", "H 3.119 0.510 1.688", "H 2.719 1.967 2.670", "H 2.822 2.090 0.874", "H -1.162 2.930 2.024", "H 2.637 -2.013 -0.308", "H 0.952 -2.650 1.178", "H -0.818 -2.649 -0.153", "H -0.636 -4.039 0.545", "H 1.650 -0.242 -0.975", "H 3.195 -0.032 -1.133", "H -1.792 -2.295 -2.114", "H -1.227 3.133 -1.645"], "saddle 2": ["C -2.184 3.224 -0.293", "Sn -0.639 1.756 -0.421", "O 0.775 2.788 0.791", "O -1.548 0.465 -1.824", "O -0.214 0.173 0.714", "Sn 1.196 -1.212 0.289", "C 1.232 -1.972 -1.705", "C 2.236 -1.724 2.072", "O -0.569 -2.694 0.795", "O 2.535 0.461 -0.438", "O 2.962 1.372 0.608", "O -2.188 -2.052 -1.239", "O 1.006 1.762 -1.792", "O -1.751 -0.905 2.570", "H -2.520 3.267 0.753", "H -3.010 2.938 -0.956", "H -1.757 4.191 -0.591", "H -1.026 -2.310 1.581", "H -2.260 0.916 -2.303", "H 2.265 -1.938 -2.075", "H 0.587 -1.333 -2.323", "H 0.857 -3.003 -1.705", "H 1.638 -1.376 2.926", "H 3.219 -1.234 2.071", "H 2.353 -2.815 2.112", "H -1.220 -2.542 0.048", "H 1.836 1.138 -1.216", "H 0.908 3.701 0.493", "H -3.126 -2.058 -0.999", "H -1.974 -1.093 -1.446", "H 0.778 1.275 -2.602", "H -1.203 -0.367 1.927", "H -1.340 -0.764 3.436", "H 2.147 1.966 0.742"], "saddle 3": ["C 0.947 3.505 -1.151", "Sn 0.346 1.861 0.070", "O 0.201 1.805 2.106", "O -1.734 2.408 0.177", "O -0.291 0.158 -0.861", "Sn 0.668 -1.625 -0.989", "C -0.939 -3.006 -1.217", "C 2.460 -1.396 -2.119", "O 2.239 0.961 0.388", "O 2.475 -1.416 1.380", "O 1.179 -1.954 1.001", "O -2.706 0.249 -0.575", "O -0.626 -0.767 2.663", "O -3.026 -1.244 1.561", "H 0.217 3.615 -1.964", "H 1.950 3.305 -1.552", "H 0.958 4.412 -0.530", "H 1.091 1.745 2.490", "H -1.963 2.686 1.077", "H -1.492 -2.751 -2.132", "H -0.540 -4.027 -1.284", "H -1.593 -2.905 -0.340", "H 2.383 -1.996 -3.036", "H 2.578 -0.332 -2.363", "H 3.303 -1.742 -1.505", "H 2.790 1.014 -0.407", "H 2.422 -0.453 1.060", "H -2.514 1.215 -0.202", "H -1.637 0.065 -0.783", "H -2.914 -0.322 0.232", "H 0.024 -1.245 2.089", "H -0.398 0.185 2.521", "H -2.152 -1.071 2.017", "H -3.706 -0.936 2.179"], "saddle 4": ["C 1.969 2.763 -0.060", "Sn 0.976 1.259 -1.221", "O -0.221 -0.134 -2.132", "O -1.026 2.429 -1.096", "O 0.229 0.282 0.607", "Sn -0.518 -1.616 1.114", "C -2.042 -2.450 -0.125", "C 0.724 -2.381 2.674", "O -1.943 -0.501 2.235", "O 1.153 -2.215 -0.389", "O 0.648 -2.587 -1.697", "O 1.410 1.900 -3.140", "O 2.468 -0.319 -1.107", "O -2.843 1.297 0.473", "H 1.421 2.907 0.880", "H 2.992 2.418 0.146", "H 1.993 3.697 -0.638", "H -0.299 0.088 -3.072", "H -0.917 3.343 -0.785", "H -1.734 -3.438 -0.490", "H -2.217 -1.776 -0.973", "H -2.951 -2.532 0.487", "H 1.743 -1.999 2.520", "H 0.729 -3.480 2.628", "H 0.335 -2.044 3.644", "H -1.549 -0.077 3.013", "H 1.911 -1.266 -0.693", "H -2.525 0.659 1.181", "H -0.203 0.935 1.181", "H 1.945 2.708 -3.116", "H 3.191 -0.103 -0.498", "H -3.405 1.938 0.932", "H -1.702 2.007 -0.478", "H 0.257 -1.714 -2.004"]}, "notes_on_the_results": {"doubts": ["The highest point of the climb is held point 1, and no saddle, so the barrier is only a rough one."]}, "run_times": ["search by a learned potential (OrbMol-v2) plus a model of solvation (34 atoms): 964 s on 32 vCPUs (AMD EPYC).", "convergence of saddles, with the descents to their ends, by B3LYP-D4 in C-PCM water, in PySCF, 11 runs (34 atoms): 698 to 2,560 s each on 16 vCPUs (AMD EPYC, Intel Xeon).", "relaxation of the lowest candidates by B3LYP-D4 in C-PCM water, in PySCF, 10 runs (34 atoms): 98 to 934 s each on 16 vCPUs (AMD EPYC, Intel Xeon).", "search by a learned potential (OrbMol-v2) plus a model of solvation, 9 runs (11 to 34 atoms): 76 to 2,207 s each on 16 vCPUs (AMD EPYC, Intel Xeon).", "vibrations by B3LYP-D4 in C-PCM water, in PySCF, 14 runs (34 atoms): 979 to 1,958 s each on 32 vCPUs (AMD EPYC, Intel Xeon).", "def2-TZVPD single points in PySCF, in four functionals in SMD water, and in ωB97M-V also in C-PCM and a vacuum, 18 runs (34 atoms): 1,000 to 1,860 s each on 8 vCPUs (AMD EPYC, Intel Xeon).", "relaxation of the lowest candidates by B3LYP-D4 in C-PCM water, in PySCF (21 atoms): 451 s on 8 vCPUs (AMD EPYC).", "vibrations by B3LYP-D4 in C-PCM water, in PySCF (21 atoms): 457 s on 16 vCPUs (AMD EPYC).", "relaxation of the lowest candidates by B3LYP-D4 in C-PCM water, in PySCF, 4 runs (4 to 14 atoms): 19 to 232 s each on 4 vCPUs (AMD EPYC).", "vibrations by B3LYP-D4 in C-PCM water, in PySCF, 4 runs (4 to 14 atoms): 13 to 423 s each on 4 vCPUs (AMD EPYC, Intel Xeon).", "search by a learned potential (OrbMol-v2) plus a model of solvation (4 atoms): 60 s on 4 vCPUs (AMD EPYC).", "def2-TZVPD single points in PySCF, in four functionals in SMD water, and in ωB97M-V also in C-PCM and a vacuum, 5 runs (4 to 21 atoms): 22 to 450 s each on 4 vCPUs (AMD EPYC, Intel Xeon)."]}